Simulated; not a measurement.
{"formula": "La3PdAg2", "space_group": "Cmmm", "property": "electric field gradients and quadrupole couplings", "method": {"name": "r²SCAN", "program": "our DFT code", "known_error": "In our tests on 74 crystals, 83 quadrupole couplings of various elements lay typically 10% from the measured ones, and within 25% four times in five, though small ones can be far off."}, "notes": ["The gradients are for atoms at rest. Vzz is the tensor's principal value of largest size. A coupling is the size of eQVzz/h, for the isotope's tabulated quadrupole moment Q (Stone, IAEA, INDC(NDS)-0833, 2021). A site's number counts its element's sites in the structure's order.", "The gradient at Pd is what is left of large parts that cancel. In our repeats of gradients over 0.3 × 10²¹ V/m² that passed our other checks, our DFT code's and VASP's sizes differed by over a quarter at 3 of 36 sites of Pd and 12 of 55 of Pt."], "caution": "Some of these results are doubtful; see the notes after them.", "structure": {"cell": {"a": 5.299, "b": 15.97, "c": 3.766}, "sites": [["La", "2a", 0, 0, 0], ["La", "4i", 0, 0.3469, 0], ["Pd", "2c", 0.5, 0, 0.5], ["Ag", "4j", 0, 0.1819, 0.5]], "relaxed_in": "r²SCAN", "starting_structure": "a calculated one from the Alexandria database"}, "values": {"sites": {"La1": {"Vzz_1e21_V_per_m2": -5.31, "asymmetry": 0.81, "Vzz_axis": "along c", "isotope": "139La", "quadrupole_coupling_size_MHz": 26.4, "highest_NQR_line_MHz": 5.26}, "La2": {"Vzz_1e21_V_per_m2": -2.22, "asymmetry": 0.36, "Vzz_axis": "along b", "isotope": "139La", "quadrupole_coupling_size_MHz": 11.1, "highest_NQR_line_MHz": 2.34}, "Pd": {"Vzz_1e21_V_per_m2": -5.62, "asymmetry": 0.68, "isotope": "105Pd", "quadrupole_coupling_size_MHz": 89.7, "highest_NQR_line_MHz": 25.1}, "Ag": {"Vzz_1e21_V_per_m2": -1.3, "asymmetry": 0.78}}}, "ground_state": {"method": "r²SCAN", "program": "our DFT code", "energy_above_hull_meV_per_atom": 28, "magnetic_order": "none"}, "notes_on_the_results": {"notes": ["At Pd and Ag, a coarser mesh of k-points may change the gradient by up to a quarter, or by 0.04 × 10²¹ V/m² where it is small.", "Where the asymmetry is near 1, Vzz's sign and axis say little."]}, "run_times": {"this_property": ["Our DFT code, r²SCAN single point with electric field gradients (6 atoms, 2,496 k-points): 18 s on 16 vCPUs (AMD EPYC).", "Our DFT code, r²SCAN single point with electric field gradients (6 atoms, 1,188 k-points): 30 s on 4 vCPUs (AMD EPYC).", "Together these used 6.8 vCPU-minutes."]}}